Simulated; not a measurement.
{"formula": "CsLaCdBr6", "space_group": "P-31c", "property": "band gap", "method": {"name": "HSE06, without phonons or spin–orbit coupling, but for the values that name the coupling", "program": "dft"}, "notes": ["The change that spin–orbit coupling makes to the gap is from HSE06 made self-consistent with it."], "structure": {"cell": {"a": 7.43, "c": 15.386}, "sites": [["Cs", "2b", 0, 0, 0], ["La", "2c", "1/3", "2/3", 0.25], ["Cd", "2d", "2/3", "1/3", 0.25], ["Br", "12i", 0.0164, 0.3865, 0.6414]], "relaxed_in": "r²SCAN+rVV10", "starting_structure": "a calculated one from the Alexandria database"}, "values": {"band_gap_eV": 4.67, "gap_type": "direct", "valence_top_at": "Γ", "conduction_bottom_at": "Γ", "least_direct_gap_eV": 4.67, "band_gap_with_spin_orbit_eV": 4.55, "least_direct_gap_with_spin_orbit_eV": 4.55}, "ground_state": {"method": "r²SCAN+rVV10", "program": "dft", "energy_above_hull_meV_per_atom": 84, "band_gap_eV": 3.99, "magnetic_order": "none"}, "notes_on_the_results": {"on_the_method": {"known_error": "In our tests on ten ionic halides to which it gave 4 to 6 eV, HSE06 was 1.1 to 2.6 eV narrower than the measured band gap."}}, "run_times": {"this_property": ["HSE06 single point with band energies (18 atoms, 12 k-points, bands at 2 k-points): 47 s on 16 vCPUs (Intel Xeon).", "r²SCAN+SOC single point with band energies (18 atoms, 12 k-points, with a search for the band edges over many further k-points): 16 s on 16 vCPUs (Intel Xeon).", "HSE06+SOC single point (18 atoms, 12 k-points): 76 s on 32 vCPUs (Intel Xeon).", "r²SCAN single point, 2 runs (18 atoms): 13 s (18 k-points) and 21 s (75 k-points) on 4 vCPUs (Intel Xeon).", "r²SCAN single point with band energies (18 atoms, 18 k-points, bands at 30 k-points): 16 s on 16 vCPUs (Intel Xeon).", "r²SCAN single point with band energies (18 atoms, 18 k-points, bands at 7 k-points): 17 s on 4 vCPUs (Intel Xeon).", "Together these used 65 vCPU-minutes."]}}